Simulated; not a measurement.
{"formula": "Ti2Pd8As", "space_group": "Immm", "property": "electric field gradients and quadrupole couplings", "method": {"name": "r²SCAN", "program": "dft", "known_error": "In our tests on 74 crystals, 83 quadrupole couplings of various elements lay typically 10% from the measured ones, and within 25% four times in five, though small ones can be far off."}, "notes": ["The gradients are for atoms at rest. Vzz is the tensor's principal value of largest size. A coupling is the size of eQVzz/h, for the isotope's tabulated quadrupole moment Q (Stone, IAEA, INDC(NDS)-0833, 2021). A site's number counts its element's sites in the structure's order."], "caution": "Some of these results are doubtful; see the notes after them.", "structure": {"cell": {"a": 4.479, "b": 5.612, "c": 13.472}, "sites": [["Ti", "4i", 0, 0, 0.1906], ["Pd", "4g", 0, 0.246, 0], ["Pd", "4j", 0.5, 0, 0.3111], ["Pd", "8l", 0, 0.2617, 0.3623], ["As", "2c", 0.5, 0.5, 0]], "relaxed_in": "r²SCAN", "starting_structure": "a calculated one from the Alexandria database"}, "values": {"sites": {"Ti": {"Vzz_1e21_V_per_m2": -2.74, "asymmetry": 0.32, "isotope": "49Ti", "quadrupole_coupling_size_MHz": 16.3, "highest_NQR_line_MHz": 3.46}, "Pd1": {"Vzz_1e21_V_per_m2": null}, "Pd2": {"Vzz_1e21_V_per_m2": null}, "Pd3": {"Vzz_1e21_V_per_m2": null}, "As": {"Vzz_1e21_V_per_m2": 9.32, "asymmetry": 0.72, "Vzz_axis": "along a", "isotope": "75As", "quadrupole_coupling_size_MHz": 70.1, "highest_NQR_line_MHz": 37.9}}}, "ground_state": {"method": "r²SCAN", "program": "dft", "energy_above_hull_meV_per_atom": 61, "magnetic_order": "none"}, "notes_on_the_results": {"notes": ["In 10²¹ V/m², Vzz comes out as −1.94 (asymmetry 0.03) at Pd1, +6.91 (asymmetry 0.17) at Pd2 and +3.43 (asymmetry 0.53) at Pd3. That isn't given as a value, since it's what is left of large parts that cancel, on which our codes have disagreed.", "By Löwdin's projections, As's p orbital along the axis of Vzz holds 1.20 electrons, and the two across it 1.20 each on average. These counts move charge from anions to cations, so they compare only between sites with like neighbours, and to about 0.03 electron. In our tests an imbalance of under 0.2 electron followed the gradient poorly.", "At Ti, a coarser mesh of k-points may change the gradient by up to a quarter, or by 0.04 × 10²¹ V/m² where it is small."]}, "run_times": {"this_property": ["r²SCAN single point with electric field gradients (11 atoms, 1,125 k-points): 15 s on 16 vCPUs (AMD EPYC).", "r²SCAN single point with electric field gradients (11 atoms, 540 k-points): 52 s on 4 vCPUs (Intel Xeon).", "r²SCAN single point (11 atoms, 540 k-points): 59 s on 4 vCPUs (Intel Xeon).", "Together these used 11 vCPU-minutes."]}}